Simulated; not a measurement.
{"formula": "Sr5In6", "space_group": "P-6m2", "property": "Bader charges", "method": {"name": "r²SCAN, with Bader's analysis of the density", "program": "our DFT code", "known_error": "In our tests on over 100 crystals, our DFT code's and VASP's mean charges of an element differed by 0.01 e in the median, and by about 0.3 e at most, in perchlorates, where our DFT code's match a calculation with all the electrons."}, "notes": ["Sites are numbered by element in the order of the structure's list, and are given only where an element's atoms differ by 0.05 e or more.", "A Bader charge is not an oxidation state: in a salt it's usually smaller, and in an alloy it also counts how the atoms share the space.", "Our own script averages the atoms' charges, and gives any maximum of the density on a bond between two like atoms of a non-metal or metalloid to those atoms.", "Electrons between the atoms, as in an electride, count as an atom's unless the density has a maximum there."], "values": {"mean_charges_e": {"Sr": 1.26, "In": -1.05}, "charges_of_unlike_sites_e": {"In1": -2.17, "In2": -1.2, "In3": -0.58}, "mean_basin_volumes_Å3": {"Sr": 24.0, "In": 40.9}}, "structure": {"cell": {"a": 6.102, "c": 11.323}, "sites": [["Sr", "1a", 0, 0, 0], ["Sr", "2h", "1/3", "2/3", 0.3251], ["Sr", "2i", "2/3", "1/3", 0.1858], ["In", "1c", "1/3", "2/3", 0], ["In", "2g", 0, 0, 0.2861], ["In", "3k", 0.8281, 0.1719, 0.5]], "relaxed_in": "r²SCAN", "starting_structure": "a calculated one from the Alexandria database"}, "ground_state": {"method": "r²SCAN", "program": "our DFT code", "energy_above_hull_meV_per_atom": 79, "magnetic_order": "none"}, "run_times": {"this_property": ["Our DFT code, r²SCAN single point with Bader charges (11 atoms, 320 k-points): 37 s on 4 vCPUs (AMD EPYC)."]}}